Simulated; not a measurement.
{"formula": "Sr2ZnPN", "space_group": "P2_1/m", "property": "Seebeck coefficient against doping and temperature", "of": {"carriers": "holes"}, "method": {"name": "Boltzmann equation at a constant relaxation time, on HSE06's bands with spin–orbit coupling, as our own script fitted them to its levels and r²SCAN's", "program": "The DFT code and BoltzTraP2 26.3.1", "known_error": "In our only tests with gaps over 1 eV in r²SCAN, on three oxides and TiCoSb, whose gaps reach 2.2 eV, it fell short of all 14 measured coefficients, typically by a third."}, "notes": ["BoltzTraP2 interpolated the bands from 729 k-points that symmetry leaves distinct, and misses further points near the edges by about 1 meV.", "Each mass is that of one parabolic band with as many holes and the same conductivity or Seebeck coefficient.", "While one sign of carrier conducts, the coefficient depends on how the relaxation time changes with energy, and not on its length. The second set of values has scattering in proportion to the density of states, which in doped crystals missed measurements by more, nearly always falling short, and sometimes had the wrong sign.", "The highest power factor is sought among the dopings of 10¹⁷ to 10²¹ per cm³ that give the coefficient the carriers' own sign, and leave the Fermi level within 0.5 eV of the gap.", "Doping only moves the Fermi level in the static crystal's bands, which is crude at 10²¹ per cm³. Phonon drag and polarons are left out, and whether the crystal can be so doped or so heated isn't calculated.", "The remaining notes are on the crystal's structure and ground state.", "The gap in r²SCAN is typically 20 to 30% too narrow, by our tests."], "caution": "Some of these results are doubtful; see the notes after them.", "structure": {"cell": {"a": 6.794, "b": 3.947, "c": 8.505, "beta": 108}, "sites": [["Sr", "2e", 0.1826, 0.25, 0.3794], ["Sr", "2e", 0.2042, 0.25, 0.966], ["Zn", "2e", 0.5281, 0.25, 0.7475], ["P", "2e", 0.6753, 0.25, 0.3003], ["N", "2e", 0.824, 0.25, 0.8264]], "relaxed_in": "r²SCAN", "starting_structure": "a calculated one from the Alexandria database"}, "values": {"net_doping_per_cm3": [1e+18, 1e+19, 1e+20, 1e+21], "seebeck_coefficient_microvolt_per_K": {"300 K": [464, 271, 112, 15], "600 K": [562, 365, 179, 32], "900 K": [610, 412, 219, 50]}, "seebeck_coefficient_with_scattering_by_density_of_states_microvolt_per_K": {"300 K": [398, 208, 66, 13], "600 K": [501, 306, 134, 17], "900 K": [560, 363, 178, 22]}, "seebeck_coefficient_by_axis_microvolt_per_K": {"best conducting": {"300 K": [465, 272, 114, 18], "600 K": [564, 367, 181, 35], "900 K": [612, 415, 222, 52]}, "second": {"300 K": [465, 272, 112, -22], "600 K": [558, 361, 174, -5], "900 K": [599, 401, 206, 18]}, "third": {"300 K": [433, 238, 62, -6], "600 K": [501, 303, 110, 34], "900 K": [544, 346, 153, 135]}}, "conductivity_over_relaxation_time_1e18_per_ohm_m_s": {"300 K": [0.08, 0.79, 7.3, 49], "600 K": [0.072, 0.71, 6.8, 47], "900 K": [0.065, 0.65, 6.3, 44]}, "conductivity_over_relaxation_time_by_axis_1e18_per_ohm_m_s": {"best conducting": {"300 K": [0.2, 2.0, 19, 130], "600 K": [0.19, 1.9, 18, 130], "900 K": [0.17, 1.7, 17, 120]}, "second": {"300 K": [0.028, 0.27, 2.5, 12], "600 K": [0.025, 0.25, 2.3, 11], "900 K": [0.022, 0.22, 2.1, 11]}, "third": {"300 K": [0.0065, 0.063, 0.42, 0.48], "600 K": [0.0041, 0.039, 0.29, 0.52], "900 K": [0.0027, 0.027, 0.22, 0.7]}}, "undoped_seebeck_coefficient_microvolt_per_K": {"900 K": 416}, "undoped_seebeck_coefficient_with_scattering_by_density_of_states_microvolt_per_K": {"900 K": 812}, "undoped_seebeck_coefficient_by_axis_microvolt_per_K": {"best conducting": {"900 K": 688}, "second": {"900 K": -413}, "third": {"900 K": -338}}, "undoped_conductivity_over_relaxation_time_1e18_per_ohm_m_s": {"900 K": 0.00038}, "undoped_conductivity_over_relaxation_time_by_axis_1e18_per_ohm_m_s": {"best conducting": {"900 K": 0.00085}, "second": {"900 K": 0.00019}, "third": {"900 K": 9.7e-05}}, "undoped_carriers_of_each_sign_per_cm3": {"900 K": 4100000000000000.0}, "fermi_level_below_the_valence_band_top_eV": {"300 K": [-0.07, -0.01, 0.09, 0.38], "600 K": [-0.21, -0.09, 0.06, 0.38], "900 K": [-0.36, -0.18, 0.02, 0.37]}, "conductivity_mass_in_electron_masses": {"300 K": [0.35, 0.36, 0.39, 0.57], "600 K": [0.39, 0.4, 0.42, 0.6], "900 K": [0.43, 0.43, 0.45, 0.63]}, "seebeck_mass_in_electron_masses": {"300 K": [0.8, 0.81, 0.89, 0.5], "600 K": [0.85, 0.85, 0.86, 0.53], "900 K": [0.82, 0.82, 0.81, 0.56]}, "highest_power_factor_over_relaxation_time_1e10_W_per_m_K2_s": {"300 K": 9.2, "600 K": 22, "900 K": 32}, "doping_at_that_power_factor_per_cm3": {"300 K": 1e+20, "600 K": 1e+20, "900 K": 2e+20}, "seebeck_coefficient_at_that_power_factor_microvolt_per_K": {"300 K": 114, "600 K": 154, "900 K": 167}, "gap_of_these_bands_eV": 1.69}, "ground_state": {"method": "r²SCAN", "program": "dft", "energy_above_hull_meV_per_atom": 0, "magnetic_order": "none"}, "notes_on_the_results": {"notes": ["The bands are r²SCAN's, corrected by a fit to HSE06's own levels at 55 k-points. Near the edges the fit misses a point that is left out of it by about 5 meV, on average.", "The bands have a gap of 1.69 eV, against a gap of 1.19 eV in r²SCAN with spin–orbit coupling.", "Within 0.3 eV of their top, the valence bands have maxima at Γ (one valley).", "The undoped values hang on the gap, and the coefficient above all on the assumption that electrons and holes have the same relaxation time. At 900 K they hold only for a perfect crystal, since a real one's defects can outnumber so few carriers. At 900 K the coefficient can be tens of μV/K off, since the sums count no state over 18 kT from the Fermi level. At 300 and 600 K the gap is too wide for the sums to give them.", "The values without an axis are for grains of all orientations side by side. In so low a symmetry the axes are the conductivity's principal ones, which are found anew at each doping and temperature. It can conduct under 5% as well along the third as it does at best, so the coefficient there is of little use."]}, "run_times": {"this_property": ["r²SCAN+SOC single point with band energies, 11 runs (10 atoms, 48 k-points): from 8 s (bands at 8 k-points) to 43 s (bands at 90 k-points) on 16 vCPUs (AMD EPYC), summing to 3.9 min.", "Gaussian-process model of a hybrid's correction to the bands, 3 runs: 2 s each on 4 vCPUs (Intel Xeon), summing to 6 s.", "HSE06+SOC single point with band energies, 2 runs (10 atoms, 18 k-points, light settings): 83 s (bands at 20 k-points) and 91 s (bands at 27 k-points) on 16 vCPUs (AMD EPYC).", "BoltzTraP2, band interpolation and Boltzmann transport (10 atoms, 9 bands, 729 irreducible k-points): 25 s on 4 vCPUs (Intel Xeon).", "BoltzTraP2, band interpolation and search for valleys (10 atoms, 9 bands, 729 irreducible k-points): 19 s on 4 vCPUs (Intel Xeon).", "Together these used 1.9 vCPU-hours."]}}